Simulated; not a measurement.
{"formula": "CuZnGa", "space_group": "F-43m", "property": "plasma frequency and Fermi velocity", "method": {"name": "r²SCAN", "program": "The DFT code and BoltzTraP2 26.3.1", "known_error": "In our tests on 28 metals, its plasma frequencies missed the measured ones by 13% in the median and were mostly too high, most of all in the magnets Fe and FeSn, at 1.7 and 2.6 times the measured."}, "notes": ["BoltzTraP2 interpolated the bands from 145 irreducible k-points. The sums over the Fermi surface are at 300 K, without spin–orbit coupling. The plasma frequency is Drude's, unscreened. All electrons are taken to have one mean free path λ, which isn't calculated. Correlations that make electrons heavier are left out."], "structure": {"cell": {"a": 5.708}, "sites": [["Cu", "4a", 0, 0, 0], ["Zn", "4c", 0.25, 0.25, 0.25], ["Ga", "4d", 0.75, 0.75, 0.75]], "relaxed_in": "r²SCAN", "starting_structure": "a calculated one from the Alexandria database"}, "values": {"plasma_frequency_eV": 9.55, "rms_fermi_velocity_1e5_m_per_s": 13.2, "resistivity_times_mean_free_path_1e-16_ohm_m2": 7.23}, "ground_state": {"method": "r²SCAN", "program": "dft", "energy_above_hull_meV_per_atom": 77, "magnetic_order": "none"}, "notes_on_the_results": {"notes": ["On their own k-mesh, these sums have 0.31 states per eV and atom at the Fermi level."]}, "run_times": {"this_property": ["r²SCAN single point with band energies, 3 runs (3 atoms, 1,024 k-points): from 7 s (bands at 72 k-points) to 19 s (bands at 320 k-points) on 4 vCPUs (Intel Xeon), summing to 36 s.", "BoltzTraP2, band interpolation and Boltzmann transport, 2 runs (3 atoms, 3 bands): 7 s (72 irreducible k-points) and 7 s (145 irreducible k-points) on 4 vCPUs (Intel Xeon).", "Together these used 3.3 vCPU-minutes."]}}